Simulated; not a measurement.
{"kind": "the pinning of a ferroelectric domain wall by a point defect", "material": "Hf₀.₅Zr₀.₅O₂ (ordered, in planes that alternate along c)", "phase": "the polar orthorhombic phase (Pca2₁), with its long axis a, its polar and spacer layers of oxygen stacked along b, and its polar axis c. Its non-polar parent is taken as the cubic fluorite", "condition": "on its own relaxed lattice", "wall": "180° wall on (100), with the tetragonal pattern reversed and the polar layers in register", "domains": "B is A under the operation (a,b,−c) about a cation's site of the cubic fluorite. The tetragonal pattern is the oxygen columns' alternating shift along a.", "route": "As the wall moves, the threefold oxygens pass through the cations' plane, into the next tetrahedron along c.", "defect": "La in place of Hf, with a charge of −1", "site": "at (0, 0, 0) of the non-polar parent's cell", "method": "Plane-wave PAW DFT at 0 K, with no applied field and no zero-point energy, in our DFT code, whose builds are named with the runs below. The main method is r²SCAN+rVV10, on whose forces the structures were relaxed. The periodic cell has 192 sites and two walls, and is 42 Å long. Its vectors are held at the clean cell's, midway through a step. The defect repeats every 7.1 Å along the wall, one to 51 Å², and every energy is for that area. A uniform background balances its charge, with no correction. Its images make a charged sheet, whose field can attract a wall that is more polarisable than a domain. One wall was put at 6 places, 2.6 Å apart. At each, the defect began on its own site, wherever the switching had carried that, and its diffusion wasn't searched. Deep in a domain the defect lies 11.8 Å or more from either wall. Each time DFT relaxed it, the learned potential PET-MAD then relaxed 11 shaken copies, and DFT tried the lowest other forms that it found, and those from the wall's other places, if any. PET-MAD also relaxed up to 10 starts each time with one nearby oxygen moved by about 1 Å. DFT tried up to three low forms from those, and any like forms from the other places, short of a hop, which lowered none of the structures. A wall's stated distance leaves out any slide or lean of under a fifth of a step. At its lowest place, the host's moves and any empty site count from a clean cell whose wall lies only about there, which can shift them by 0.1 Å or more. A climbing elastic band joins each place to the next. It began on the clean wall's path, and on another too where PET-MAD found a lower one from other orders of the moving rows. The values in r²SCAN, PBEsol, LDA and HSE06 are single points on the main method's structures, stretched to each one's own lattice, which tend to agree better than separate relaxations would. Our DFT code's energies are on a shifted 2×2×1 k-mesh, at a cutoff of 540 eV (510 in HSE06). Its search for lower electronic states was on for each of those points, which were closed shells, without spin.", "numerical_checks": "For 55 cases in AlN, GaN and ZnO, a cell of 1.5 or 2 times the area, with longer columns, changed 54 bindings by 0.012 eV on average (7% of their mean size, and 0.15 eV at most, though some under 0.04 eV rose by half or more), and one by 0.22 eV, or 46% (GaN's N vacancy with a charge of +3, which took another form in the wider cell). But the barrier through the defect, less the clean wall's, fell in 46 of the 47 that have one, on average by about 100% of its mean size, and in nine enough to change its sign. For three defects in PbTiO₃, at 2.25 times the area, those two changes were 27% and 87%. For six at HfO₂'s Pbca wall, at twice the area, they were 7% and 104%, and for a charged vacancy the second changed sign. At another of HfO₂'s (010) walls three bindings fell by 8 to 38%, most for a charged vacancy that had held the wall partway through a step. So barriers, and such bindings, hold only for the cell that is named. Other walls of fluorites, and the niobates, hadn't been compared so. In 16 cases VASP's bindings on the same structures differed by 4% on average. Three times as many shaken copies changed none of 15 defects in AlN, HfO₂ and PbTiO₃ by over 1 meV, but shakes can miss a lower form altogether. Only fluorites can have had such starts, and the method says if they did. ", "series": ["The 180° wall on (100), with the tetragonal pattern reversed and the polar layers in register, moving so that the threefold oxygens pass through the cations' plane, into the next tetrahedron along c, in Hf₀.₅Zr₀.₅O₂ (ordered, in planes that alternate along c), on its own relaxed lattice, with a defect at (0, 0, 0) of the non-polar parent's cell, in a supercell of 192 sites, changing the defect", "The 180° wall on (100), with the tetragonal pattern reversed and the polar layers in register, moving so that the threefold oxygens pass through the cations' plane, into the next tetrahedron along c, with La in place of a cation, with a charge of −1, at (0, 0, 0) of the non-polar parent's cell, in a supercell of 192 sites, changing the crystal"], "lab_check": "No measured wall energy, barrier or binding energy was found for HfO₂ or ZrO₂, so these values are unchecked. Of the first twelve 180° walls calculated in Hf₀.₅Zr₀.₅O₂, the main method's lowest is the one that is locally Pbca, which is the one that has been imaged (PMC8814215). That is a weak test, since earlier calculations agree. A preprint's line scans find more La at two of HfO₂'s walls than in the domains (arXiv:2603.15041), and our mark, set beforehand, was that La paired with a vacancy binds by over 0.05 eV at more than half of the walls. It does so at four of the six that were calculated, one of them by only 0.07 eV, and the other two give no binding, since the vacancy hops. That too is weak, as it tests only a sign, and our rule for telling a hop was settled after those runs.", "doubts": ["Some of these results are doubtful; see the notes after them."], "frame": "The wall lies in the xy plane, with the domain A above it and B below, and a step moves it upwards, so that B grows. From the non-polar parent, A's cations are shifted against its anions towards +x, and B's towards −x, and at a 90° wall both towards +z as well. A row is a line of atoms along x.", "meanings": "The binding energy is how far the lowest of the wall's places lies below the defect deep in the domain that it prefers. It's about zero or negative for a defect that repels the wall. The highest climb is the largest rise from any place to a later one as the wall passes, where steps beyond those calculated are taken to have the clean barrier.", "binding_energy_eV": {"r²SCAN+rVV10": 0.379, "r²SCAN": 0.375, "PBEsol": 0.342, "LDA": 0.365, "HSE06": 0.378}, "energy_deep_in_B_less_that_deep_in_A_eV": {"r²SCAN+rVV10": 0.002, "r²SCAN": 0.002, "PBEsol": 0.002, "LDA": 0.0, "HSE06": 0.004}, "clean_wall's_barrier_eV": {"r²SCAN+rVV10": 0.112, "r²SCAN": 0.105, "PBEsol": 0.116, "LDA": 0.138, "HSE06": 0.106}, "highest_climb_to_pass_the_defect_upwards_and_downwards_eV": {"r²SCAN+rVV10": [0.493, 0.561], "r²SCAN": [0.483, 0.551], "PBEsol": [0.46, 0.518], "LDA": [0.504, 0.56], "HSE06": [0.488, 0.555]}, "agreement": "The methods agree on the sign of the defect's binding energy to the wall, and span 10% of the largest value. The methods agree on the sign of the highest climb to pass the defect, in the harder direction, less the clean wall's barrier, and span 10% of the largest value.", "as_the_wall_passes": {"states": ["defect deep in A", "wall 6.5 Å below the defect", "top of band 1", "wall 3.9 Å below the defect", "top of band 2", "wall 0.7 Å above the defect", "top of band 3", "wall 4.0 Å above the defect", "top of band 4", "wall 6.6 Å above the defect", "defect deep in B"], "energies_eV": {"r²SCAN+rVV10": [0.0, 0.033, 0.182, 0.076, 0.141, -0.379, 0.108, -0.009, 0.096, -0.023, 0.002], "r²SCAN": [0.0, 0.036, 0.176, 0.085, 0.148, -0.375, 0.103, -0.004, 0.09, -0.022, 0.002], "PBEsol": [0.0, 0.031, 0.176, 0.074, 0.149, -0.342, 0.119, -0.004, 0.098, -0.022, 0.002], "LDA": [0.0, 0.029, 0.196, 0.07, 0.156, -0.365, 0.137, -0.012, 0.116, -0.026, 0.0], "HSE06": [0.0, 0.038, 0.177, 0.09, 0.163, -0.378, 0.107, -0.003, 0.088, -0.023, 0.004]}}, "in_r²SCAN+rVV10": {"clean_wall_energy_mJ_per_m2": 250, "single_domain": {"lattice_Å": {"a": 5.251, "b": 5.039, "c": 5.063}, "change_of_polarisation_as_the_wall_passes_by_Berry_phases_µC_per_cm2": 134.4}, "deep_in_A": {"La in place of Hf": {"distances_to_the_nearest_counter_ions_Å": [2.22, 2.31, 2.36, 2.41, 2.43, 2.45, 2.46, 3.05], "Bader_charge": 2.14}, "furthest_move_of_a_host_atom": "O, by 0.35 Å"}, "deep_in_B": {"La in place of Hf": {"distances_to_the_nearest_counter_ions_Å": [2.22, 2.31, 2.36, 2.4, 2.43, 2.45, 2.46, 3.04], "Bader_charge": 2.14}, "furthest_move_of_a_host_atom": "O, by 0.34 Å"}, "at_the_lowest_of_the_wall's_places": {"La in place of Hf": {"distances_to_the_nearest_counter_ions_Å": [2.22, 2.29, 2.31, 2.44, 2.47, 2.52, 2.77, 2.79], "Bader_charge": 2.13}, "furthest_move_of_a_host_atom": "O, by 0.38 Å"}}, "from_the_last_filled_level_to_the_first_empty_one_on_the_k-mesh_deep_in_A_deep_in_B_and_at_the_lowest_place_eV": {"about": "The charged sheet bends the bands across this cell, which can narrow these by 1 eV or more, and in a squat cell its images can widen them. So they're neither the crystal's gap nor a lone defect's level.", "r²SCAN+rVV10": [4.0, 4.0, 3.77], "HSE06": [5.05, 5.05, 4.8], "with_the_walls_and_no_defect": {"r²SCAN+rVV10": 4.36, "HSE06": 5.48}}, "structure_in_r²SCAN+rVV10": {"about": "The atoms within 3.9 Å of the defect at the lowest of the wall's places, in Å from it.", "atoms": ["La 0.000 0.000 0.000", "O -0.612 -2.004 -0.728", "O 1.313 1.130 -1.494", "O 0.476 -0.809 2.108", "O -1.373 1.491 1.358", "O -1.345 1.268 -1.631", "O 1.266 1.733 1.315", "O -2.631 -0.712 0.476", "O 2.631 -0.744 0.536", "O 1.777 -1.587 -1.959", "Zr 2.401 0.137 2.411", "O -0.337 3.329 -0.711", "Zr -2.469 2.442 -0.239", "Zr 2.511 2.440 -0.259", "O -0.612 -0.882 -3.374", "Hf 0.074 2.482 -2.577", "Zr -2.715 0.139 2.366", "Zr -2.552 -2.599 -0.259", "Hf -0.111 2.465 2.725", "Zr 2.594 -2.597 -0.239", "Hf -0.021 -2.691 -2.532", "Hf -0.110 -2.584 2.734", "O 1.185 -3.372 1.181", "Zr 2.489 0.083 -2.901", "Zr -2.526 0.123 -2.904"]}, "notes_on_the_results": {"doubts": ["At 1 of its places the flat wall was no minimum, and all or part of it moved with no barrier."]}, "run_times": ["r²SCAN+rVV10 relaxation of the unit cell in our DFT code, with starts or steps proposed by the learned potential PET-MAD, and its Berry phases (12 atoms): 55 s on 8 vCPUs (AMD EPYC).", "r²SCAN+rVV10 relaxations and elastic bands of a clean wall in our DFT code, with starts or steps proposed by the learned potential PET-MAD and a rough term for long-range fields (96 atoms): 1,049 s on 16 vCPUs (AMD EPYC).", "r²SCAN+rVV10 single points in our DFT code, with a search for lower electronic states, 3 runs (96 to 192 atoms): 514 to 6,810 s each on 16 vCPUs (AMD EPYC, Intel Xeon).", "r²SCAN+rVV10 relaxations and elastic bands of the clean wall in the defect's cell, in our DFT code, with starts or steps proposed by the learned potential PET-MAD (192 atoms): 2,527 s on 32 vCPUs (AMD EPYC).", "r²SCAN+rVV10 relaxations of the defect with the wall at one place, in our DFT code, with starts or steps proposed by the learned potential PET-MAD, 8 runs (192 atoms): 251 to 888 s each on 16 vCPUs (AMD EPYC, Intel Xeon).", "r²SCAN+rVV10 relaxations in our DFT code, where the defect's forms at the wall's places differed, from each other's (192 atoms): 2,226 s on 16 vCPUs (AMD EPYC).", "a search by the learned potential PET-MAD for forms of the defect with one anion moved far, and r²SCAN+rVV10 relaxations in our DFT code of any low ones, 8 runs: 81 to 159 s each on 16 vCPUs (AMD EPYC, AMD EPYC 9R45, Intel Xeon, Intel Xeon 6975P-C, Intel Xeon Platinum 8488C).", "r²SCAN+rVV10 elastic bands of one step of the wall, in our DFT code, with starts or steps proposed by the learned potential PET-MAD, 4 runs (192 atoms): 1,118 to 4,656 s each on 16 vCPUs (AMD EPYC, AMD EPYC 9755, Intel Xeon).", "r²SCAN relaxation of the unit cell in our DFT code, with starts or steps proposed by the learned potential PET-MAD, and its Berry phases (12 atoms): 61 s on 8 vCPUs (AMD EPYC).", "r²SCAN single points in our DFT code, with a search for lower electronic states, 2 runs (192 atoms): 1,567 to 5,925 s each on 16 vCPUs (AMD EPYC, Intel Xeon).", "PBEsol relaxation of the unit cell in our DFT code, with starts or steps proposed by the learned potential PET-MAD, and its Berry phases (12 atoms): 62 s on 8 vCPUs (AMD EPYC).", "PBEsol single points in our DFT code, with a search for lower electronic states, 2 runs (192 atoms): 370 to 922 s each on 16 vCPUs (Intel Xeon).", "LDA relaxation of the unit cell in our DFT code, with starts or steps proposed by the learned potential PET-MAD, and its Berry phases (12 atoms): 55 s on 8 vCPUs (AMD EPYC).", "LDA single points in our DFT code, with a search for lower electronic states, 2 runs (192 atoms): 613 to 1,072 s each on 16 vCPUs (AMD EPYC 9755, Intel Xeon).", "HSE06 relaxation of the unit cell in our DFT code, with starts or steps proposed by the learned potential PET-MAD (12 atoms): 60 s on 8 vCPUs (AMD EPYC).", "HSE06 single points in our DFT code, with a search for lower electronic states, 2 runs (192 atoms): 3,895 to 9,175 s each on 32 vCPUs (AMD EPYC, Intel Xeon)."]}